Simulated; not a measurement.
{"formula": "TlOs(PO4)2", "space_group": "P-3", "property": "Mössbauer parameters", "of": {"nucleus": "189Os"}, "method": {"name": "r²SCAN", "program": "dft", "known_error": "These runs use the DFT code's usual PAW data, as the ground state did."}, "notes": ["The parameters are for atoms at rest. Velocities are for the γ ray of 36.2 keV. The coupling is eQVzz, for the ground level's tabulated quadrupole moment Q of +860 mb (Stone, IAEA, INDC(NDS)-0833, 2021).", "The hyperfine field rests on the calculated magnetic order, leaves out its orbital and dipolar parts, which can be as large, and isn't given as a value. It has hardly been tested at this nucleus, and may be several times off.", "The isomer shift is against a source of ¹⁸⁹Ir, from the density at the nucleus by a straight line that is fitted to the measured shifts of 5 sites. So few sites, none of them in an alloy, make the known error itself unsure, and three of them are complex ions, which we calculated in salts of our own choice. We haven't compared this nucleus's calculated couplings with measured ones.", "Spin–orbit coupling is left out, which can move the gradients at and beside Tl and Os. In our tests it moved some heavy elements' by next to nothing, and Bi's in Bi₂Se₃ by over half.", "The gradients are those of the magnetic state, whose order, uneven filling of the orbitals or slight distortion can give a site a gradient or an asymmetry that the structure's symmetry forbids.", "The gradient at Os depends on how its open d shell is filled, which spin–orbit coupling, left out here, can change. In our tests on four salts of Fe with nearly degenerate d orbitals, the splittings were mostly 1.6 to 3 times too large.", "The remaining notes are on the crystal's structure and ground state.", "With spin–orbit coupling a gap in r²SCAN is usually too narrow, so it needn't be nearer the real one than the gap without.", "The magnetic orders were compared without spin–orbit coupling, which is strong on Os, and can change which is lowest.", "r²SCAN can choose the wrong magnetic order, or give one to a crystal that really has none."], "caution": "The crystal's structure or ground state is in some doubt; see the notes after the results.", "values": {"sites": {"Os": {"isomer_shift_mm_per_s": 0.27, "quadrupole_coupling_mm_per_s": -2.88, "Vzz_1e21_V_per_m2": -4.05, "asymmetry": 0.32, "Vzz_axis": "at 52° to its shortest bond (to O)", "contact_hyperfine_field_T": null}}}, "structure": {"cell": {"a": 4.823, "c": 8.65}, "sites": [["Tl", "1a", 0, 0, 0], ["Os", "1b", 0, 0, 0.5], ["P", "2d", "1/3", "2/3", 0.3009], ["O", "2d", "1/3", "2/3", 0.1294], ["O", "6g", 0.0544, 0.3487, 0.3678]], "relaxed_in": "r²SCAN", "starting_structure": "a calculated one, made by putting other elements into a structure from the Materials Project or the Crystallography Open Database and relaxing it with the learned potential PET-OMat"}, "ground_state": {"method": "r²SCAN", "program": "dft", "energy_above_hull_meV_per_atom": 6, "magnetic_order": "antiferromagnetic"}, "notes_on_the_results": {"notes": ["At Os the calculation gives a contact hyperfine field of size 117.2 T.", "By Löwdin's projections in the DFT code, Os's d orbitals hold 5.60 electrons, and dxy + dx²−y² − (dxz + dyz)/2 − dz² is −0.01, with z along the axis of Vzz. These counts move charge from anions to cations, so they compare only between sites with like neighbours, and to about 0.03 electron. A positive imbalance makes Vzz more positive, but uneven p orbitals, which aren't counted, often outweigh it.", "The remaining notes are on the crystal's structure and ground state.", "A non-collinear magnetic order, of which none was calculated, is likely to be lower.", "In its magnetic order, a distortion shifts atoms by up to 0.01 Å, which is averaged out in the structure that is given.", "Without a U, the gap in r²SCAN of a compound with moments on an open d shell can be several times too narrow."]}, "run_times": {"this_property": ["r²SCAN single point with electric field gradients (24 atoms, 144 k-points, spin-polarised): 31 s on 16 vCPUs (Intel Xeon).", "r²SCAN single point (24 atoms, 144 k-points, spin-polarised): 69 s on 16 vCPUs (Intel Xeon).", "Together these used 27 vCPU-minutes."]}}